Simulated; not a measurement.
{"material": "amorphous Hf₀.₈Al₀.₂O₁.₉ on 4H-SiC", "family": "amorphous insulators on GaN and silicon carbide", "design": {"channel": "4H-SiC", "host": "Hf", "guest": "Al", "share": 0.2, "nitrogen": 0}, "what": "band alignment of amorphous Hf₀.₈Al₀.₂O₁.₉ on 4H-SiC(0001)", "method": "The line-up is the mean of 10 stacks in r²SCAN, and the insulator's edges are the median of 6 vibrating cells in dielectric-dependent PBE0. All were quenched with the learned potential PET-MAD. The channel's edges are HSE06's, with spin–orbit coupling. The code is our DFT code, but for the channel's lattice and spin–orbit shift and the permittivity, which are VASP's. The interfaces are abrupt, with no interlayer. A stack has a gap if r²SCAN gives it over 0.3 eV at its one k-point. The others are averaged in, and the barriers are unsound if they are the majority. The optical permittivity is from r²SCAN in VASP.", "check_against_measurements": {"summary": "Barriers for holes were compared with 18 photoemission values from three groups, mostly of simple oxides on GaN. A change of insulator within one group's values was 0.63 eV off, against 1.03 eV for predicting no change, but among the metal oxides alone it was hardly better than predicting no change. Barriers for electrons failed the same check (1.6 eV off, no better than no change), and oxynitrides, the interface's own dipole and the other properties are unchecked.", "properties": {"barrier for holes": {"bar": "missed, with an error in a change of 0.63 eV, where 0.5 was allowed and predicting no change gives 1.03", "least_change_taken_as_resolved": "0.65 eV"}}, "failed": {"barrier for electrons": "an error in a change of 1.63 eV, against a bar of 0.50 and 1.60 for predicting no change"}}, "known_limit": "Against 12 measured cases on GaN and SiC, ten of this method's conduction edges were within about 0.8 eV, as often high as low. MgO's was about 3 eV too low, and that of an oxide of Al and Ti 1.5 eV too high. So a change in the barrier for electrons between insulators was no better than predicting none.", "caveats": ["By our own rule, a cell is partly crystallised if its cations' strongest Bragg peak is over half a perfect crystal's. Glassy ones have 0.15 to 0.4 of it, and some lie between.", "The hybrid's gaps of these glasses can miss those of real films by about 2 eV either way. Silica's is 9.9 eV against a measured 8.9 (Afanas'ev and Stesmans, 2000), and MgO's barriers on GaN are 2.3 eV for holes and 0.1 for electrons, against a measured 1.2 and 2.8 (Supardan and colleagues, 2019)."], "against_photoemission": "This very pair wasn't compared. In the check's HfO₂ on 4H-SiC, the insulator's conduction edge over the channel's valence edge is 0.23 eV above one group's measured value, and the barrier for holes is 0.57 eV above one group's measured value. This design may miss by another amount.", "percent_of_stacks_with_a_gap": 100.0, "channel_gap_ev": 3.137, "values": {"electron_barrier_ev": 1.082, "hole_barrier_ev": 2.17, "insulator_gap_ev": 6.39, "density_g_cm3": 7.823, "optical_permittivity": 3.777}, "standard_errors_of_sampling": {"electron_barrier_ev": 0.1, "hole_barrier_ev": 0.107, "insulator_gap_ev": 0.086, "density_g_cm3": 0.069, "optical_permittivity": 0.037}, "partly_crystallised_but_counted_with_the_rest": {"stacks": "1 of 10", "cells_of_the_glass": "0 of 6"}, "definitions": "The barrier for holes is the channel's valence edge less the insulator's, and that for electrons is the insulator's conduction edge less the channel's. By our own rule, the glass's valence edge passes over one filled level for every 20 anions, which in oxides usually puts it 0.2 to 0.7 eV under the highest, and with nitrogen can put it further. Its conduction edge passes over up to as many empty levels that are spread over fewer than ten atoms.", "run_times": ["r²SCAN and HSE06 on the channel's crystal in our DFT code (8 atoms): 8 s on 16 vCPUs (Intel Xeon).", "melt, quench and vibrations of the glass with PET-MAD, 6 runs (116 atoms): 1,861 to 2,797 s each on 4 vCPUs (AMD EPYC).", "r²SCAN relaxation of the glass in our DFT code, 6 runs (116 atoms): 190 to 754 s each on 16 vCPUs (AMD EPYC, Intel Xeon).", "levels of the glass in our DFT code, once with HSE06 and twice with dielectric-dependent PBE0, 6 runs (116 atoms): 586 to 992 s each on 16 vCPUs (AMD EPYC, Intel Xeon).", "melt and quench of the insulator on the channel with PET-MAD, 10 runs (267 atoms): 998 to 1,967 s each on 16 vCPUs (AMD EPYC).", "r²SCAN relaxation of the stack in our DFT code, 10 runs (363 atoms): 202 to 383 s each on 16 vCPUs (AMD EPYC, Intel Xeon)."]}